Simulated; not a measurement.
{"subject": "Ge with P on 1.85% of the Ge sites (8.1×10²⁰ cm⁻³)", "series": ["Dopants on 1.85% of the Ge sites of Ge (8.1×10²⁰ cm⁻³)", "P in Ge"], "host": {"name": "Ge", "space_group": "Fd-3m", "conventional_vectors_ang": {"a": [5.676, 0.0, 0.0], "b": [0.0, 5.676, 0.0], "c": [0.0, 0.0, 5.676]}, "about": "Its lattice was relaxed beforehand in our DFT code, with r²SCAN. Its conduction edge is taken at L, whose valleys hold nearly all of its electrons, though at this lattice most of these methods put the valley at Γ a little lower.", "conduction_edge_at": "L", "valence_edge_at": "Γ"}, "cell": {"about": "One neutral dopant in a periodic cell with the undoped lattice, so the dopants form an ordered array, all of them substitutional, with no pairs, clusters or compensating defects. It doesn't show whether so much can be dissolved, or how much of it would be active in a real sample. In particular, one neutral dopant can't form a negative DX centre by taking another's electron.", "formula": "Ge53P", "nearest_dopants_apart_ang": 12.0, "vectors_ang": [[0.0, 8.515, 8.515], [8.515, 0.0, 8.515], [8.515, 8.515, 0.0]]}, "structure": {"method": "r²SCAN in VASP 6.6.1 (our patched build), on a k-mesh of 3×3×3, through Γ, with our own optimiser. PBEsol first relaxed 6 starts with no symmetry in a cell of 64 atoms: the dopant on its site, with its neighbours moved out or in, with a bond broken in either of two ways, and shaken. r²SCAN then relaxed the lowest few there, each with the symmetry that it nearly had, and the best once more with no symmetry and a bond stretched. The lowest, and up to three others that might be lower at this concentration, were then relaxed in this cell. A form with less symmetry is taken only if it's lower by about 0.03 eV. In r²SCAN, a dopant whose valence differs from the replaced atom's began with a moment, and unless one is given lost it, or was lower without it. A hybrid's own relaxation, which wasn't run, might trap a carrier that this leaves free.", "site": "Ge site, beside 4 Ge", "point_group": "-43m", "keeps_the_site's_symmetry": true, "dopant's_move_ang": 0.0, "bonds_ang": ["Ge 2.435", "Ge 2.435", "Ge 2.435", "Ge 2.435"], "the_replaced_atom's_bonds_ang": ["Ge 2.458", "Ge 2.458", "Ge 2.458", "Ge 2.458"], "atoms_near_the_dopant_ang": ["P 0.000 0.000 0.000", "Ge -1.406 1.406 1.406", "Ge 1.406 -1.406 1.406", "Ge -1.406 -1.406 -1.406", "Ge 1.406 1.406 -1.406", "Ge 2.836 2.836 0.018", "Ge -2.836 -2.836 0.018", "Ge 2.836 0.018 2.836", "Ge -0.018 -2.836 2.836", "Ge -2.836 0.018 -2.836", "Ge -0.018 2.835 -2.836", "Ge 0.018 2.836 2.836", "Ge -2.836 -0.018 2.836", "Ge -2.836 2.835 -0.018", "Ge 0.018 -2.836 -2.836", "Ge 2.836 -0.018 -2.836", "Ge 2.836 -2.836 -0.018"]}, "lattice_strain": {"method": "r²SCAN in VASP 6.6.1 (our patched build): the doped cell's stress, less the undoped cell's and corrected for the plane waves' cutoff and the forces left on its atoms, over the host's stiffness. This is the strain that would free the cell, to first order, averaged over the dopant's orientations. It includes the free carriers' own effect. The bands below are at the undoped lattice, and the gap's further change is the undoped host's under this strain, in r²SCAN.", "known_error": "Against measured lattices, for 17 dopants in Si, Ge, diamond, GaAs, GaSb and two oxides, the median error in the strain over the dopants' density was 0.25 Å³, or 9%, with every sign right, which passed our check. In those oxides, Nb's in SrTiO₃ was 1% too large, and Sn's in In₂O₃ 37% too small. It has no layered host. ", "mean_linear_strain_percent": 0.062, "linear_strain_over_the_dopants'_density_ang3": 0.77, "gap's_further_change_eV": -0.006}, "bands": {"method": "Each method is a self-consistent run in VASP 6.6.1 (our patched build) on the structure above, with a Gaussian smearing of 0.08 eV and no spin–orbit coupling. Our own script unfolds its orbitals by projecting them on the host's Bloch states. A doped cell's band edge is where most of the weight of the host's edge state has gone, so the dopant's own states may lie in the gap beyond it. Where the dopant splits degenerate states, an edge or valley is the mean of those that fold onto one k-point of the cell. Changes are from the same cell with no dopant, and an edge's own shift is against the mean potential at the cores of the host's atoms beyond the dopant's neighbours. A share on an atom is that of the weight within all the atoms' spheres. Carriers count as free where over half of their orbital (or 35%, if that gives a whole number of them) lies on the host's few states nearest the edge, or nearly all on its nearest dozen, and the edge itself holds some. Two filled orbitals that share one such state evenly count as one. The plane waves reach 330 eV, with the PAW files Ge_GW and P_GW. The undoped host's Fermi surface for that many carriers comes from fine k-meshes of its primitive cell, in the same method, at 0 K, and gives the rigid bands' values. The unfolded band's shift and slope at 4 pairs of k-points then give the values with the dopant, and those with the same carriers in a uniform background in its place. Those points lie away from the array's Bragg planes, on HSE06's surface for the nearest of 0.5, 1, 2 or 3 carriers in the cell. An ordered array also slows an orbital just by mixing in the host's states that it folds nearby, as a random alloy wouldn't. So the slope is divided by that which the same mixture of up to 14 of the nearest would have in the rigid bands. The Fermi level and the edges keep the array's repulsion between those states, except among nearly level ones, whose mean is taken. The optical mass is ne²/ε₀ωp², with ωp unscreened, so a measured plasma edge lies lower by about √ε∞. It has no enhancement by phonons. None of these functionals has the carriers' dynamical screening, which narrows a real doped crystal's gap, and only the hybrid has part of their exchange. The absorption edge is the lowest vertical transition that the carriers don't block, whether or not it's allowed, with no excitons or band tails. The band that holds no carriers is taken to shift as its edge does. The array folds host states near the conduction edge onto each other, and the dopant's self-consistent potential mixes them. The scattering potential is the root-mean-square matrix element between those that first become nearly level, about 0.25 eV from the edge and 0.64 Å⁻¹ apart, times the cell's volume. Where a second band is nearly level at the same wavevector, the mean includes the element with it too, which may be zero by symmetry. In the Born approximation the rate of scattering between them goes as its square. It isn't a mobility, and says nothing of scattering between other states. It's left out where the dopant mixes them strongly with further levels.", "known_error": "The masses missed our check against measured plasma energies: for 10 pairs of host and dopant, HSE06's median error was 32%, and the meta-GGAs' 19 to 34%. In HSE06, Mo in In₂O₃ got no mass, and counts as a miss. P in Ge was within 1%, Sn in In₂O₃ about 10% too light, C in GaAs 45% too heavy, and Nb in SrTiO₃ 65% too light. Two labs' masses for Al in ZnO themselves differ by a factor of 1.8. The rise of the absorption edge, or of the Fermi level over the valence edge, missed our check: for 10 donors in oxides and GaN, HSE06's was always above the measured one, by a median of 0.24 eV, or 82%, and the meta-GGAs' by 0.23 to 0.29 eV. It had the right order in 39 of the 41 pairs of one lab's samples that differ by over 0.05 eV. The gap's narrowing by carriers missed our check: for Si in β-Ga₂O₃ and Zn in GaAs, HSE06 gave only about 12% of that inferred from measurements, and the meta-GGAs about 5%. In our tests on F in ZnO and Al in Si, a cutoff of 620 eV with finer grids moved the meta-GGAs' change of gap, Fermi level and mass by at most 1%. For Al in 54 atoms of Si, a finer k-mesh moved HSE06's by 3%, 1% and under 1%. The array's shape matters. For 147 dopants in two shapes of cell, scaled to one concentration, r²SCAN's change of gap differed by a median of 0.012 eV (28% of it), and for one in ten by over 0.04 eV, or more than its own size. Between two shapes of cell, for 120 donors and acceptors in r²SCAN, the dopant's effect on the Fermi level differed by a median of 0.006 eV (2% of its depth), and for one in ten by over 0.04 eV (9%). Its effect on the mass differed by under 4% of the mass for nine in ten. ", "HSE06, a screened hybrid": {"k_mesh": "2×2×2, through Γ", "spin": "It was run without spin.", "outcome": "Each dopant gives 1 free electron to the host's conduction band, or 8.1×10²⁰ cm⁻³.", "undoped_gap_eV": 0.752, "gap_change_eV": -0.101, "conduction_edge": {"shift_eV": -0.176, "weight_kept_percent": 89, "on_the_dopant_percent": 6.0, "split_between": [{"shift_eV": -0.176, "weight_percent": 89}, {"shift_eV": 0.477, "weight_percent": 10}]}, "valence_edge": {"shift_eV": -0.075, "weight_kept_percent": 98, "on_the_dopant_percent": 1.2}, "next_valleys": [{"band": "conduction", "at": "Γ", "from_the_edge_when_undoped_eV": -0.035, "change_eV": null}, {"band": "conduction", "at": "0.81 of the way from Γ to X", "from_the_edge_when_undoped_eV": 0.318, "change_eV": 0.081}], "free_electrons": {"with_the_dopant": {"fermi_level_above_the_conduction_edge_eV": 0.473, "fermi_level_above_the_valence_edge_eV": 1.124, "absorption_edge's_rise_eV": 0.423, "optical_mass_in_electron_masses": 0.181, "unscreened_plasma_energy_eV": 2.49}, "undoped_in_a_uniform_background": {"gap_change_eV": -0.035, "fermi_level_above_the_conduction_edge_eV": 0.435, "absorption_edge's_rise_eV": 0.451, "optical_mass_in_electron_masses": 0.173, "unscreened_plasma_energy_eV": 2.54}, "undoped_with_rigid_bands": {"fermi_level_above_the_conduction_edge_eV": 0.428, "absorption_edge's_rise_eV": 0.479, "optical_mass_in_electron_masses": 0.175, "unscreened_plasma_energy_eV": 2.53, "states_at_the_fermi_level_per_eV_cm3": 5e+21}}, "band_at_the_fermi_surface": {"slope_over_the_undoped_band's": 0.97, "at_each_pair_of_k_points": [0.97, 0.97, 0.97, 0.97], "with_only_the_seven_nearest_put_down_to_the_array": 0.95, "with_the_array's_own_slowing": 0.91, "weight_kept_percent": 89, "on_the_dopant_percent": 6.9, "mostly_in_its_shell": "p", "on_the_replaced_atom_when_undoped_percent": 1.9}, "notes": ["The dopant's effect on the Fermi level's depth is uncertain, as another method's note shows.", "In this method the undoped conduction band has another state 0.03 eV further into the gap than the edge that is followed, and so a narrower gap than is given."]}, "r²SCAN, a meta-GGA": {"k_mesh": "6×6×6, through Γ", "spin": "It was run without spin.", "outcome": "Each dopant gives 1 free electron to the host's conduction band, or 8.1×10²⁰ cm⁻³.", "undoped_gap_eV": 0.448, "gap_change_eV": -0.067, "conduction_edge": {"shift_eV": -0.138, "weight_kept_percent": 90, "on_the_dopant_percent": 5.8, "split_between": [{"shift_eV": -0.138, "weight_percent": 90}, {"shift_eV": 0.478, "weight_percent": 9}]}, "valence_edge": {"shift_eV": -0.071, "weight_kept_percent": 98, "on_the_dopant_percent": 1.3}, "next_valleys": [{"band": "conduction", "at": "Γ", "from_the_edge_when_undoped_eV": -0.062, "change_eV": null}, {"band": "conduction", "at": "0.81 of the way from Γ to X", "from_the_edge_when_undoped_eV": 0.346, "change_eV": 0.05}], "free_electrons": {"with_the_dopant": {"fermi_level_above_the_conduction_edge_eV": 0.46, "fermi_level_above_the_valence_edge_eV": 0.841, "absorption_edge's_rise_eV": 0.47, "optical_mass_in_electron_masses": 0.182, "unscreened_plasma_energy_eV": 2.48}, "undoped_in_a_uniform_background": {"gap_change_eV": -0.008, "fermi_level_above_the_conduction_edge_eV": 0.432, "absorption_edge's_rise_eV": 0.501, "optical_mass_in_electron_masses": 0.174, "unscreened_plasma_energy_eV": 2.53}, "undoped_with_rigid_bands": {"fermi_level_above_the_conduction_edge_eV": 0.436, "absorption_edge's_rise_eV": 0.513, "optical_mass_in_electron_masses": 0.175, "unscreened_plasma_energy_eV": 2.53, "states_at_the_fermi_level_per_eV_cm3": 5e+21}, "rigid_bands'_change_with_spin_orbit_coupling": {"fermi_level's_depth_eV": 0.0, "optical_mass_percent": 0}}, "band_at_the_fermi_surface": {"slope_over_the_undoped_band's": 0.96, "at_each_pair_of_k_points": [0.97, 0.96, 0.96, 0.96], "with_only_the_seven_nearest_put_down_to_the_array": 0.94, "with_the_array's_own_slowing": 0.91, "weight_kept_percent": 89, "on_the_dopant_percent": 7.3, "mostly_in_its_shell": "p", "on_the_replaced_atom_when_undoped_percent": 1.9}, "scattering_potential_for_electrons_eV_ang3": 65.0, "notes": ["The dopant's effect on the Fermi level's depth is uncertain. Against the uniform background it's +0.03 eV by the sampled k-points, but -0.04 eV by the two cells' own k-meshes, of a depth of 0.46 eV.", "In this method the undoped conduction band has another state 0.06 eV further into the gap than the edge that is followed, and so a narrower gap than is given."]}, "TASK, a meta-GGA made for band gaps": {"k_mesh": "6×6×6, through Γ", "spin": "It was run without spin.", "outcome": "Each dopant gives 1 free electron to the host's conduction band, or 8.1×10²⁰ cm⁻³.", "undoped_gap_eV": 0.785, "gap_change_eV": -0.081, "conduction_edge": {"shift_eV": -0.157, "weight_kept_percent": 88, "on_the_dopant_percent": 6.5, "split_between": [{"shift_eV": -0.157, "weight_percent": 88}, {"shift_eV": 0.444, "weight_percent": 10}]}, "valence_edge": {"shift_eV": -0.076, "weight_kept_percent": 98, "on_the_dopant_percent": 1.3}, "next_valleys": [{"band": "conduction", "at": "Γ", "from_the_edge_when_undoped_eV": -0.077, "change_eV": null}, {"band": "conduction", "at": "0.81 of the way from Γ to X", "from_the_edge_when_undoped_eV": 0.439, "change_eV": 0.031}], "free_electrons": {"with_the_dopant": {"fermi_level_above_the_conduction_edge_eV": 0.464, "fermi_level_above_the_valence_edge_eV": 1.168, "absorption_edge's_rise_eV": 0.484, "optical_mass_in_electron_masses": 0.177, "unscreened_plasma_energy_eV": 2.51}, "undoped_in_a_uniform_background": {"gap_change_eV": -0.014, "fermi_level_above_the_conduction_edge_eV": 0.451, "absorption_edge's_rise_eV": 0.539, "optical_mass_in_electron_masses": 0.169, "unscreened_plasma_energy_eV": 2.57}, "undoped_with_rigid_bands": {"fermi_level_above_the_conduction_edge_eV": 0.458, "absorption_edge's_rise_eV": 0.559, "optical_mass_in_electron_masses": 0.17, "unscreened_plasma_energy_eV": 2.56, "states_at_the_fermi_level_per_eV_cm3": 3.9e+21}}, "band_at_the_fermi_surface": {"slope_over_the_undoped_band's": 0.96, "at_each_pair_of_k_points": [0.99, 0.95, 0.95], "with_only_the_seven_nearest_put_down_to_the_array": 0.94, "with_the_array's_own_slowing": 0.88, "weight_kept_percent": 84, "on_the_dopant_percent": 8.2, "mostly_in_its_shell": "s", "on_the_replaced_atom_when_undoped_percent": 1.9}, "scattering_potential_for_electrons_eV_ang3": 68.0, "notes": ["At some of the sampled k-points the unfolded band isn't well defined, and the values rest on the others.", "The dopant's effect on the Fermi level's depth is uncertain. Against the uniform background it's +0.01 eV by the sampled k-points, but -0.05 eV by the two cells' own k-meshes, of a depth of 0.46 eV.", "In this method the undoped conduction band has another state 0.08 eV further into the gap than the edge that is followed, and so a narrower gap than is given."]}, "LAK, a meta-GGA made for gaps and bonding": {"k_mesh": "6×6×6, through Γ", "spin": "It was run without spin.", "outcome": "Each dopant gives 1 free electron to the host's conduction band, or 8.1×10²⁰ cm⁻³.", "undoped_gap_eV": 0.754, "gap_change_eV": -0.079, "conduction_edge": {"shift_eV": -0.149, "weight_kept_percent": 88, "on_the_dopant_percent": 6.5, "split_between": [{"shift_eV": -0.149, "weight_percent": 88}, {"shift_eV": 0.436, "weight_percent": 11}]}, "valence_edge": {"shift_eV": -0.07, "weight_kept_percent": 98, "on_the_dopant_percent": 1.2}, "next_valleys": [{"band": "conduction", "at": "Γ", "from_the_edge_when_undoped_eV": 0.032, "change_eV": null}, {"band": "conduction", "at": "0.81 of the way from Γ to X", "from_the_edge_when_undoped_eV": 0.3, "change_eV": 0.059}], "free_electrons": {"with_the_dopant": {"fermi_level_above_the_conduction_edge_eV": 0.429, "fermi_level_above_the_valence_edge_eV": 1.105, "absorption_edge's_rise_eV": 0.332, "optical_mass_in_electron_masses": 0.196, "unscreened_plasma_energy_eV": 2.39}, "undoped_in_a_uniform_background": {"gap_change_eV": -0.008, "fermi_level_above_the_conduction_edge_eV": 0.397, "absorption_edge's_rise_eV": 0.37, "optical_mass_in_electron_masses": 0.187, "unscreened_plasma_energy_eV": 2.45}, "undoped_with_rigid_bands": {"fermi_level_above_the_conduction_edge_eV": 0.399, "absorption_edge's_rise_eV": 0.38, "optical_mass_in_electron_masses": 0.187, "unscreened_plasma_energy_eV": 2.44, "states_at_the_fermi_level_per_eV_cm3": 5.4e+21}}, "band_at_the_fermi_surface": {"slope_over_the_undoped_band's": 0.95, "at_each_pair_of_k_points": [0.96, 0.96, 0.95, 0.95], "with_only_the_seven_nearest_put_down_to_the_array": 0.93, "with_the_array's_own_slowing": 0.89, "weight_kept_percent": 87, "on_the_dopant_percent": 8.0, "mostly_in_its_shell": "p", "on_the_replaced_atom_when_undoped_percent": 1.9}, "notes": ["The dopant's effect on the Fermi level's depth is uncertain. Against the uniform background it's +0.03 eV by the sampled k-points, but -0.04 eV by the two cells' own k-meshes, of a depth of 0.43 eV."]}, "agreement": "The methods agree on the number of free carriers. At the undoped lattice the gap narrows in HSE06, r²SCAN, TASK and LAK. Against the rigid bands', the optical mass changes by no more than 8% in HSE06, r²SCAN, TASK and LAK."}, "run_times": ["PBEsol relaxation of a doped cell in VASP, 6 runs (64 atoms): 182 to 336 s each on 8 vCPUs (AMD EPYC, Intel Xeon).", "r²SCAN relaxation of a doped cell in VASP (64 atoms): 411 s on 16 vCPUs (AMD EPYC).", "r²SCAN relaxation of a doped cell in VASP (64 atoms): 1,300 s on 32 vCPUs (AMD EPYC).", "r²SCAN relaxation of a doped cell in VASP (54 atoms): 357 s on 8 vCPUs (AMD EPYC).", "r²SCAN bands of the doped cell in VASP (54 atoms): 558 s on 16 vCPUs (AMD EPYC).", "r²SCAN stress of the doped cell in VASP (54 atoms): 484 s on 16 vCPUs (Intel Xeon).", "r²SCAN stress of the undoped cell in VASP (54 atoms): 548 s on 16 vCPUs (Intel Xeon).", "r²SCAN bands of the undoped cell in VASP (54 atoms): 566 s on 16 vCPUs (AMD EPYC).", "r²SCAN bands of the undoped cell with carriers in a uniform background in VASP (54 atoms): 656 s on 16 vCPUs (AMD EPYC).", "TASK bands of the doped cell in VASP (54 atoms): 654 s on 16 vCPUs (AMD EPYC).", "TASK bands of the undoped cell in VASP (54 atoms): 550 s on 16 vCPUs (AMD EPYC).", "TASK bands of the undoped cell with carriers in a uniform background in VASP (54 atoms): 421 s on 16 vCPUs (Intel Xeon).", "LAK bands of the doped cell in VASP (54 atoms): 617 s on 16 vCPUs (AMD EPYC).", "LAK bands of the undoped cell in VASP (54 atoms): 902 s on 16 vCPUs (AMD EPYC).", "LAK bands of the undoped cell with carriers in a uniform background in VASP (54 atoms): 1,071 s on 16 vCPUs (AMD EPYC).", "HSE06 bands of the doped cell in VASP (54 atoms): 2,026 s on 32 vCPUs (AMD EPYC).", "HSE06 bands of the undoped cell in VASP (54 atoms): 1,651 s on 32 vCPUs (AMD EPYC).", "HSE06 bands of the undoped cell with carriers in a uniform background in VASP (54 atoms): 1,525 s on 32 vCPUs (AMD EPYC)."]}